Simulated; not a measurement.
{"capacitor": "A film of tetragonal (P4mm) PbZr₀.₅Ti₀.₅O₃ (001), 17 cation planes thick, ending in (Zr,Ti)O₂, at the polar bulk's lattice, between Pt(001) electrodes", "model": "It's a periodic stack at 0 K, which starts as one domain with abrupt, coherent interfaces, though the search may move their outermost anions. One slab of the electrode joins the film's top to the next image's bottom, which shorts the capacitor. The cell's area is 31.8 Å², each plane has 2 of the film's cations, and the electrodes are strained onto it. The alloy is one ordered arrangement, with the same composition in every layer, so its gap can differ from a random alloy's. All but three planes at each face of the film move sideways as one, so in its middle the octahedra can't tilt, nor the film polarise in its plane. Each electrode is centred on the fourfold axis of a simple perovskite's cell, and the stack is held to whatever symmetry it has.", "method": "Plane-wave PAW DFT in VASP 6.6.1 at 520 eV, with 3 irreducible k-points, Gaussian smearing of 0.15 eV and no spin. For each face the learned potential PET-MAD proposed structures, from the registries that keep a simple perovskite's fourfold axis, at one orientation of the electrode. The whole stack's atoms and its third cell vector were then relaxed in r²SCAN+rVV10, with PET-MAD proposing the steps. Every other method is a single point on that structure. A barrier is the distance from the Fermi level to the film's band edge, extrapolated to its outermost cations along the straight line of the electrostatic potential at its middle's atoms, whose slope is the field. In a polar (001) fluorite that line is fitted with a tail from each face, which falls to 31% a plane, so its field is the one that the middle would have without the faces' distortions. r²SCAN+rVV10's edges are those of a crystal that repeats the film's middle, on a Γ-centred mesh and without spin–orbit coupling. Each other method's edges are those, moved by its difference from r²SCAN+rVV10 in the bulk. r²SCAN+rVV10, PBEsol, LDA and RPBE, whose gaps are too small, are each self-consistent in the whole stack, as is TASK, whose gap is wider. The values with HSE06's edges keep r²SCAN+rVV10's potential and Fermi level in the stack. HSE06's shift of the bulk's edges is calculated with the PAW file Pb_d, and everything else with Pb_d_GW. The polarisation is the Berry phase of the crystal that repeats the middle, and the displacement field adds the electrons' response to the film's field, by PBEsol's optical permittivity. A layer's offset is null where it lacks a fifth or more of the bulk's anions. A contact is a pair within 1.2 times the sum of its covalent radii, and isn't a bond where anions lie between two metals.", "known_errors": "These ideal interfaces miss our marks against measured ones, which are rough, oxidised and full of defects. Our 52 barriers with HSE06's edges are a mean of 0.6 eV (28%) off, counting three that we couldn't calculate as wholly wrong, and their changes between electrodes 0.47 eV (94%), with 71% of signs right. In GaN the Fermi level always came out too near the valence band, by up to 1.2 eV. In our own tests, HSE06 in the whole stack differed from its edges alone by a mean of 0.15 eV, and by up to 0.7 (25%). An electrode twice as thick moved two stacks' barriers by up to 0.07 eV (3%), and Quantum ESPRESSO matched VASP's PBEsol barriers to a mean of 0.01 eV (under 1%). The barriers' changes on switching also miss our mark. Eight are a mean of 0.7 eV (130%) from measured ones, which is worse than guessing no change. SrRuO₃'s screening length on BaTiO₃ is 2.1 and 3.4 times two measured ones. An electrode twice as thick moved two stacks' changes by 0.05 eV (14 and 10%). Faces of nearly the same energy can have very different barriers, and the search can miss a lower one. Between HfO₂, Hf₀.₅Zr₀.₅O₂ and ZrO₂ on one electrode, beyond the usual shift between those films, 30% of the barriers differed by over 0.25 eV (14% of their mean), and the worst by 2.5 eV, which can reverse the change on switching. So such a difference may come from the face that was found, and not from the film or electrode.", "numerical_checks": "The relaxation took 6 DFT points, and left a largest force of 0.018 eV/Å. A single point with spin kept some moments, but changed the energy by under 0.005 eV a cell, which is too little to tell whether the stack is magnetic. A finer k-mesh moves PBEsol's barriers by up to 0.054 eV (2.3% of its gap), and the voltage across the film from -0.400 to -0.430 V (by 8%).", "the_film's_bulk": {"lattice": "stress-free", "atoms_in_its_cell": 10, "that_cell's_r²SCAN+rVV10_edges_A": [5.64, 5.64, 4.257], "angles_deg": [90.0, 90.0, 90.0], "gaps_eV": {"r²SCAN+rVV10": 2.8, "PBEsol": 2.39, "LDA": 2.34, "RPBE": 2.49, "TASK": 3.41, "HSE06": 3.51}, "the_polar_phase's_r²SCAN+rVV10_polarisation_across_the_film_uC_per_cm2": 84.5, "its_PBEsol_optical_permittivity": 6.25}, "the_electrodes": {"crystal": "fcc Pt", "face": "Pt(001)", "r²SCAN+rVV10_bulk_a_b_c_A": [3.935, 3.935, 3.935], "principal_strains_to_fit_the_film_percent": [1.3, 1.3], "atomic_planes": 5, "atoms_in_its_first_plane": {"Pt": 4}}, "on_switching": {"about": "The downward state is the upward one inverted. Each electrode keeps one registry in both polarities, but its bonding can change. The effective screening length is ε₀ times the barrier's change over the displacement field's, and is negative where that bonding outweighs the imperfect screening.", "either_electrode": {"electron_barrier_with_the_polarisation_pointing_away_less_towards_it_eV": {"r²SCAN+rVV10": 0.42, "PBEsol": 0.4, "LDA": 0.41, "RPBE": 0.41, "TASK": 0.51, "the_methods_agree_in_sign": "yes", "PBEsol_on_a_finer_k-mesh": 0.43}, "r²SCAN+rVV10_effective_screening_length_A": 0.023}}, "polarised_upwards": {"outcome": "It stays polar, with 97% of the bulk's polarisation across its middle.", "between_the_outermost_cation_planes_A": 33.92, "barriers_at_the_bottom_and_top_eV": {"HSE06's edges on r²SCAN+rVV10's line-up": {"for_electrons": [1.78, 1.37], "for_holes": [1.73, 2.15]}, "r²SCAN+rVV10": {"for_electrons": [1.48, 1.06], "for_holes": [1.33, 1.74]}, "PBEsol": {"for_electrons": [1.22, 0.82], "for_holes": [1.18, 1.58]}, "LDA": {"for_electrons": [1.17, 0.76], "for_holes": [1.17, 1.57]}, "RPBE": {"for_electrons": [1.27, 0.86], "for_holes": [1.22, 1.63]}, "TASK": {"for_electrons": [1.79, 1.28], "for_holes": [1.62, 2.13]}, "PBEsol_on_a_finer_k-mesh": {"for_electrons": [1.27, 0.84], "for_holes": [1.12, 1.55]}}, "upward_field_in_the_film_MV_per_cm": {"r²SCAN+rVV10": -1.2, "PBEsol": -1.2, "LDA": -1.2, "RPBE": -1.2, "TASK": -1.5}, "r²SCAN+rVV10_in_the_middle": {"upward_polarisation_of_its_structure_at_no_field_uC_per_cm2": 82.4, "upward_displacement_field_uC_per_cm2": 81.7, "strain_across_the_film_percent": -0.2}, "r²SCAN+rVV10_cation_planes_from_the_bottom": {"height_A": [0.0, 2.29, 4.21, 6.55, 8.46, 10.8, 12.71, 15.05, 16.97, 19.3, 21.21, 23.55, 25.46, 27.8, 29.71, 31.99, 33.92], "cations'_offset_above_their_layer's_anions_A": [0.29, 0.43, 0.35, 0.47, 0.35, 0.47, 0.35, 0.47, 0.35, 0.47, 0.35, 0.47, 0.35, 0.46, 0.35, 0.41, 0.44], "that_offset_in_the_bulk_A": [0.36, 0.48, 0.36, 0.48, 0.36, 0.48, 0.36, 0.48, 0.36, 0.48, 0.36, 0.48, 0.36, 0.48, 0.36, 0.48, 0.36], "states_at_the_Fermi_level_per_eV_and_cation": [0.034, 0.0028, 0.00073, 3.9e-05, 1.3e-05, 9.9e-07, 6.9e-07, 7.5e-08, 7.9e-07, 5.3e-07, 1.3e-05, 9e-06, 0.00026, 0.00042, 0.0089, 0.022, 0.12], "cations'_mean_Bader_charge_e": [2.39, 1.41, 2.46, 1.4, 2.46, 1.4, 2.46, 1.4, 2.46, 1.4, 2.46, 1.4, 2.46, 1.4, 2.45, 1.4, 2.31]}, "r²SCAN+rVV10_interfaces": {"bottom": {"outermost_cations_to_the_electrode's_first_plane_A": 2.37, "that_plane's_buckling_A": 0.0, "outermost_non-metals'_heights_beyond_those_cations_A": {"O": [0.29, 0.29, 0.29, 0.29]}, "contacts_from_the_film_to_the_electrode": [{"pair": "O–Pt", "per_nm2": 12.6, "shortest_and_mean_A": [2.08, 2.08]}, {"pair": "Zr–Pt", "per_nm2": 12.6, "shortest_and_mean_A": [3.05, 3.05]}, {"pair": "Ti–Pt", "per_nm2": 12.6, "shortest_and_mean_A": [3.15, 3.15]}], "Bader_charge_of_the_electrode's_nearer_half_e_per_nm2": 1.36, "outermost_non-metals'_mean_Bader_charges_e": {"O": -1.13}, "search": "Of 8 structures relaxed on PET-MAD, no other was distinct and low enough to try in DFT."}, "top": {"outermost_cations_to_the_electrode's_first_plane_A": 2.17, "that_plane's_buckling_A": 0.0, "outermost_non-metals'_heights_beyond_those_cations_A": {"O": [-0.44, -0.44, -0.44, -0.44]}, "contacts_from_the_film_to_the_electrode": [{"pair": "Ti–Pt", "per_nm2": 12.6, "shortest_and_mean_A": [2.93, 2.93]}, {"pair": "Zr–Pt", "per_nm2": 12.6, "shortest_and_mean_A": [2.96, 2.96]}], "Bader_charge_of_the_electrode's_nearer_half_e_per_nm2": -2.54, "outermost_non-metals'_mean_Bader_charges_e": {"O": -1.22}, "search": "Of 8 structures relaxed on PET-MAD, no other was distinct and low enough to try in DFT."}}, "r²SCAN+rVV10_structure": {"formula": "Ti9O52Zr9Pb16Pt20", "cell_A": [[5.64, 0.0, 0.0], [0.0, 5.64, 0.0], [2.82, -2.82, 46.245]], "only_these_atoms_are_printed": "those from 0.7 Å inside the outermost cations' planes to 3.7 Å outside", "atoms_x_y_z_A": "Pt 4.23 4.23 -2.37; Pt 1.41 4.23 -2.37; Pt 4.23 1.41 -2.37; Pt 1.41 1.41 -2.37; O 1.35 4.17 -0.29; O 1.35 1.47 -0.29; O 4.29 1.47 -0.29; O 4.29 4.17 -0.29; Zr 2.82 0.00 -0.07; Ti 0.00 2.82 0.07; O 1.35 4.17 33.48; O 1.35 1.47 33.48; O 4.29 1.47 33.48; O 4.29 4.17 33.48; Ti 0.00 2.82 33.91; Zr 2.82 0.00 33.92; Pt 1.40 1.42 36.08; Pt 4.24 1.42 36.08; Pt 1.40 4.22 36.08; Pt 4.24 4.22 36.08"}}, "run_times": ["r²SCAN+rVV10 relaxation of the film's bulk crystal in VASP (10 atoms): 1,257 s on 32 vCPUs (AMD EPYC).", "r²SCAN+rVV10, PBEsol, LDA, RPBE, TASK band edges of the film's bulk crystal in VASP (10 atoms): 85 s on 32 vCPUs (Intel Xeon).", "r²SCAN+rVV10, HSE06 band edges of the film's bulk crystal in VASP (10 atoms): 693 s on 32 vCPUs (Intel Xeon).", "r²SCAN+rVV10 Berry phases and PBEsol optical permittivity of the film's bulk crystal in VASP (10 atoms): 936 s on 32 vCPUs (AMD EPYC).", "r²SCAN+rVV10 relaxation of an electrode's bulk crystal in VASP (4 atoms): 309 s on 16 vCPUs (AMD EPYC).", "search for an interface's structure with the learned potential PET-MAD, 2 runs (56 atoms): 39 to 57 s each on 8 vCPUs (AMD EPYC, Intel Xeon).", "first relaxation of a capacitor with the learned potential PET-MAD (106 atoms): 14 s on 8 vCPUs (AMD EPYC).", "r²SCAN+rVV10 relaxation of a capacitor in VASP, with steps from PET-MAD (106 atoms): 7,821 s on 32 vCPUs (AMD EPYC).", "r²SCAN+rVV10 single point of a capacitor in VASP, with Bader charges by critic2 (106 atoms): 869 s on 32 vCPUs (Intel Xeon).", "PBEsol, LDA, RPBE single points of a capacitor in VASP (106 atoms): 1,271 s on 32 vCPUs (AMD EPYC).", "PBEsol single point of a capacitor in VASP (106 atoms): 894 s on 32 vCPUs (AMD EPYC).", "r²SCAN+rVV10 single point of a capacitor with spin in VASP (106 atoms): 2,001 s on 32 vCPUs (AMD EPYC).", "TASK single point of a capacitor in VASP (106 atoms): 700 s on 32 vCPUs (AMD EPYC).", "r²SCAN+rVV10 band edges and Berry phase of a crystal that repeats the film's middle in VASP (10 atoms): 126 s on 32 vCPUs (AMD EPYC)."]}